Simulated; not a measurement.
{"formula": "YAlCO", "space_group": "P6_3mc", "property": "Raman spectrum", "method": {"name": "harmonic modes at Γ, from force constants, Born charges and Raman tensors by perturbation theory in r²SCAN, with Placzek's formula for a powder's areas at 532 nm and 300 K, off resonance", "program": "The DFT code, with our own scripts for the modes, their symmetries and their areas", "known_error": "In our tests on 40 insulators, half of 110 measured Raman lines were met within 1.4%, and nine in ten within 7%; the line of largest area was the one that is measured strongest in 8 of 10 crystals (whose spectra we took from memory), and no efficiency was set against a measured one."}, "notes": ["Strongest means of largest area. Widths aren't calculated, and a narrow line may stand taller.", "Only a few kinds of bond are examined in naming a mode's motion, so it may also stretch others.", "Polar modes are given at their transverse frequencies, with only the Raman area that is scattered within about 15 cm⁻¹ of those. Their longitudinal and oblique waves scatter at other frequencies, and are left out of the lines, the total and the shares.", "Stability away from Γ wasn't calculated.", "The remaining notes are on the crystal's structure and ground state.", "The gap in r²SCAN is typically 20 to 30% too narrow, by our tests."], "caution": "Some of these results are doubtful; see the notes after them.", "values": {"lines_allowed_by_symmetry": 10, "strongest_line_cm-1": 312, "strongest_line_percent_of_area": 50, "strongest_line_efficiency_1e-9_per_cm_per_sr": 390, "total_efficiency_1e-9_per_cm_per_sr": 780, "lines": [{"frequency_cm-1": 106, "symmetry": "E2", "area_percent_of_strongest": "<1", "kinetic_energy_and_motion": "Y 87%"}, {"frequency_cm-1": 203, "symmetry": "E2", "area_percent_of_strongest": 43, "kinetic_energy_and_motion": "Al 75%, C 16%; shifts AlO groups"}, {"frequency_cm-1": 209, "symmetry": "E1", "area_percent_of_strongest": 19, "kinetic_energy_and_motion": "Al 54%, Y 33%"}, {"frequency_cm-1": 312, "symmetry": "A1", "area_percent_of_strongest": 100, "kinetic_energy_and_motion": "Y 36%, C 28%, O 21%"}, {"frequency_cm-1": 362, "symmetry": "E2", "area_percent_of_strongest": 5, "kinetic_energy_and_motion": "O 90%; turns AlO groups"}, {"frequency_cm-1": 362, "symmetry": "E1", "area_percent_of_strongest": 2, "kinetic_energy_and_motion": "O 85%; turns AlO groups"}, {"frequency_cm-1": 520, "symmetry": "E2", "area_percent_of_strongest": 17, "kinetic_energy_and_motion": "C 78%, Al 20%; stretches Al–C"}, {"frequency_cm-1": 520, "symmetry": "E1", "area_percent_of_strongest": 3, "kinetic_energy_and_motion": "C 79%, Al 18%; stretches Al–C"}, {"frequency_cm-1": 570, "symmetry": "A1", "area_percent_of_strongest": 1, "kinetic_energy_and_motion": "C 55%, Al 41%"}, {"frequency_cm-1": 674, "symmetry": "A1", "area_percent_of_strongest": 10, "kinetic_energy_and_motion": "O 66%, Al 25%; stretches Al–O"}], "optical_modes_by_where_symmetry_allows_them": {"Raman": "4E2", "Raman and infrared": "3A1 + 3E1", "neither Raman nor infrared": "4B1"}, "mean_electronic_permittivity": 6.73}, "structure": {"cell": {"a": 3.44, "c": 10.445}, "sites": [["Y", "2b", "1/3", "2/3", 0], ["Al", "2a", 0, 0, 0.2208], ["C", "2b", "1/3", "2/3", 0.65], ["O", "2a", 0, 0, 0.3929]], "relaxed_in": "r²SCAN", "starting_structure": "a calculated one, made by putting other elements into a structure from the Materials Project or the Crystallography Open Database and relaxing it with the learned potential PET-OMat"}, "ground_state": {"method": "r²SCAN", "program": "dft", "energy_above_hull_meV_per_atom": 23, "magnetic_order": "none"}, "notes_on_the_results": {"notes": ["In the vibration at 312 cm⁻¹, with the largest move of an atom taken as 0.1 Å, the first-order changes of length include +0.03 Å for Al–O (1.80 Å long), −0.02 Å for Al–C (2.12 Å long), −0.06 Å for Y–O (2.28 Å long) and +0.09 Å for Y–C (2.53 Å long).", "With a least direct gap of only 2.49 eV in r²SCAN, the Raman strengths are rough, and in our test a gap of 1.2 eV gave ZnO the wrong strongest line. They grow fast as a gap narrows, so any error in the gap shows in them, and a laser of 2.33 eV that is near the real gap, or above it, gives other strengths, by resonance."]}, "run_times": {"this_property": ["r²SCAN DFPT Γ-point phonons, permittivity and Born charges with their ground state (8 atoms, 192 k-points, further k-points of its own for the field's response): 21 s on 16 vCPUs (Intel Xeon).", "r²SCAN DFPT Raman tensors and χ⁽²⁾ with their ground state (8 atoms, 147 k-points, 576-point k-mesh for the density and further k-points of its own for the field's response): 36 s on 16 vCPUs (AMD EPYC).", "Together these used 15 vCPU-minutes."]}}